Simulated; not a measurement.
{"formula": "DyNiSb", "space_group": "F-43m", "property": "relaxed structure and ground state", "method": {"name": "r²SCAN+D3", "program": "our DFT code", "in_general": "The crystal is relaxed with density functional theory in our DFT code, a plane-wave PAW code, using r²SCAN+D3, with spin. That is r²SCAN, a meta-GGA functional, with the D3(BJ) correction for dispersion forces. DFT starts from a learned potential's guess (PET-MAD or PET-OMat) where that lies near the starting structure, and from the starting structure too where the guess goes far. A few collinear magnetic orders are tried wherever a moment survives, and the relaxation keeps the starting symmetry unless such an order lowers it. All this is at 0 K, for perfectly ordered crystals, without zero-point energy, spin–orbit coupling or a Hubbard U. D3 adds an attraction between pairs of atoms, whose strength goes by their elements and their numbers of neighbours. It is used with Becke–Johnson damping and without its three-body term. D4 has one, but its pair terms differ too, since they depend on charges and have other fitted numbers. In the binding between layers, chains or molecules, that difference outweighed the triples in about half of 38 crystals that we compared. For some elements the pairs' strength can change abruptly with the number of neighbours, which put steps of up to 75 meV per atom in the energies of their measured crystals as we scaled the cells. Such steps turned up with Cr, Mn, Fe, Co, Ni, Ge, Mo, Tc, Ru, Pd, In, Sn, W, Re, Tl and Pb, though seldom with some of them.", "caveats": ["Holding 4f in the core leaves false steps in formation energy. Beyond La's own error against measurement, our sesquioxides in plain r²SCAN are bound too weakly by 0.4 eV for each Pr, 0.25 for Nd and 0.1 for Sm, and too strongly by up to 0.1 for Tb to Er and 0.2 for Tm.", "The steps are smaller in alloys. The energy above competing phases mostly cancels these steps. A frozen 4f shell overstates the lanthanides' contraction. In our r²SCAN tests against measured cells, insulators' volumes were typically 2% too large with Pr or Nd and 1 to 2% too small with Dy to Tm, against 0.5% too large with Y, La or Lu.", "Our PAW files hold the 4f electrons of Dy in the core, as those of a trivalent ion, so its 4f moments and levels are left out unless a method treats that shell by name."]}, "notes": ["Dy is calculated as trivalent, with its 4f electrons held in the core, so their moment and levels are left out. Its PAW file is pslibrary's, regenerated by Quantum ESPRESSO 7.5's atomic code with an added f projector that was set by agreement with VASP.", "Holding 4f in the core leaves false steps in formation energy. Beyond La's own error against measurement, our sesquioxides in plain r²SCAN are bound too weakly by 0.4 eV for each Pr, 0.25 for Nd and 0.1 for Sm, and too strongly by up to 0.1 for Tb to Er and 0.2 for Tm. Gd's and Lu's, with 4f in the valence, are 0.15 and 0.2 too weak on that scale. The steps are smaller in alloys. The energy above competing phases mostly cancels these steps. A frozen 4f shell overstates the lanthanides' contraction. In our r²SCAN tests against measured cells, insulators' volumes were typically 2% too large with Pr or Nd and 1 to 2% too small with Dy to Tm, against 0.5% too large with Y, La or Lu.", "The dispersion term of r²SCAN+D3 can change abruptly with an atom's number of neighbours. As we scaled measured crystals' cells, this put steps of up to 15 meV per atom in the energies of some with Ni. We didn't check this crystal or its elements' references for such a step. One could make its cell and energy wrong."], "values": {"volume_Å3_per_atom": 20.57, "density_g_per_cm3": 9.23, "formation_energy_eV_per_atom": -1.035, "band_gap_eV": 0.43, "least_direct_gap_eV": 1.36, "magnetic_order_without_4f_moments": "none"}, "structure": {"cell": {"a": 6.273}, "sites": [["Dy", "4a", 0, 0, 0], ["Ni", "4c", 0.25, 0.25, 0.25], ["Sb", "4b", 0.5, 0.5, 0.5]], "relaxed_in": "r²SCAN+D3", "starting_structure": "a measured one from the Crystallography Open Database", "before_relaxation": {"space_group": "F-43m", "cell": {"a": 6.308}, "sites": [["Dy", "4a", 0, 0, 0], ["Ni", "4c", 0.25, 0.25, 0.25], ["Sb", "4b", 0.5, 0.5, 0.5]]}}, "measured": ["Measured at an unlisted temperature: a = 6.308 Å (Proc. Rare Earth Res. Conf., 11th 2, 642, 1974; COD 1524279). The relaxed volume is 1.7% smaller."], "notes_on_the_results": {"notes": ["Relaxed DyNiSb: space group F-43m, 3 atoms in the primitive cell, 20.57 Å³ per atom, 9.23 g/cm³", "Neighbours: Dy has 4 Ni at 2.72 Å and 6 Sb at 3.14 Å. Ni has 4 Sb at 2.72 Å and 4 Dy at 2.72 Å. Sb has 4 Ni at 2.72 Å and 6 Dy at 3.14 Å.", "Formation energy: −1.035 eV per atom, from hcp Dy (space group P6_3/mmc, with weak ferromagnetic 5d moments in r²SCAN+D3), ferromagnetic fcc Ni (space group Fm-3m) and rhombohedral Sb (space group R-3m).", "Magnetism: no moments survive from a start with parallel spins. Dy's 4f moment is left out, since its 4f electrons are held in the core.", "Band gap (r²SCAN+D3): 0.43 eV, indirect, from Γ to X. The least direct gap is 1.36 eV, at a point near k = (0.17, 0.06, 0). Here k is in the reciprocal axes of the conventional cell."]}, "run_times": {"this_calculation": ["Our DFT code, r²SCAN+D3 single point, 3 runs (3 atoms): from 4 s (5×5×5 k-mesh, spin-polarised) to 6 s (9×9×9 k-mesh) on 4 vCPUs, summing to 16 s.", "Our DFT code, r²SCAN+D3 relaxation (3 atoms, 7×7×7 k-mesh, 5 steps): 4 s on 4 vCPUs (AMD EPYC).", "Our DFT code, r²SCAN+D3 single point with band energies, 3 runs (3 atoms, 7×7×7 k-mesh): from 3 s (bands at 15 k-points) to 5 s (bands at 11 k-points) on 4 vCPUs, summing to 12 s.", "s-dftd3, D3 dispersion energies at several volumes (3 atoms): 2 s on 4 vCPUs (AMD EPYC).", "Together these used 2.3 vCPU-minutes."]}}